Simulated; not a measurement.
{"formula": "CsEuBi", "space_group": "P4/nmm", "property": "orbital make-up of the electronic states", "method": {"name": "r²SCAN+rVV10, with Löwdin's projections of the states", "program": "our DFT code", "known_error": "In our tests on 61 crystals, our DFT code and VASP agreed within 0.05 eV on a centre and 1 point on a share nine times in ten, but another choice of orbitals often changes a share by 10 to 60% of itself, and typically moves a centre by 0.1 eV, or by 0.3 for an early metal's d and 0.7 for a metal's p."}, "notes": ["Our DFT code projects the states on free atoms' orbitals, made orthogonal by Löwdin's method, and our own script averages over energy, so counts and shares are approximate.", "A shell's centre is the mean energy of the middle 80% of its filled states, over all its element's atoms, and its marks are the means around their 10% and 90% points. Its count includes its share of the bonds, so a formally empty shell has one too.", "Energies are from the valence-band top, and states are counted down to −12 eV, or −17 for Cs 5p, Eu 5d, Bi 6s and Bi 6p. A shell may have gaps between its marks, so its centre is a mean and needn't be a level. Weight in a distant band can pull a mark far out, and the centre too.", "The shares of the highest filled and the lowest empty state are means over any states that are degenerate with them. Those within 0.3 eV can differ, since a flatter band nearby can outweigh that state.", "The rest of the states lies in shells that aren't named, such as most elements' outer s, or in no orbital, as between the atoms. At the lowest empty state it is so large that the named shells are a poor description. Most metals' empty p shells aren't projected on, so their neighbours' counts and shares take in part of that weight.", "The empty d shell of Cs isn't projected on, so the other atoms' shares take in part of that weight.", "The d shell of Eu is wide enough to take in part of the neighbours' states, so its weight in the filled states can be too high.", "These states are calculated without spin–orbit coupling, which would split Bi 6p, Cs 5p and Eu 4f, and could mix or swap the make-up of the band edges.", "The remaining notes are on the crystal's structure and ground state.", "r²SCAN can make the volume of a compound of divalent Eu 5% too small.", "r²SCAN puts europium's filled 4f states too high, so the real gap may be much wider than r²SCAN's.", "The ground state's two gaps alone don't show whether spin–orbit coupling has inverted the bands.", "With spin–orbit coupling a gap in r²SCAN+rVV10 is usually too narrow, unless the bands are inverted, so it needn't be nearer the real one than the gap without.", "r²SCAN+rVV10 can choose the wrong magnetic order, or give one to a crystal that really has none."], "caution": "The crystal's structure or ground state is in some doubt; see the notes after the results.", "values": {"filled_shells": {"Cs 5p": {"electrons_per_atom": 5.9, "centre_eV": -10.34, "lower_mark_eV": -10.7, "upper_mark_eV": -10.0}, "Eu 5d": {"electrons_per_atom": 1.3, "centre_eV": null, "lower_mark_eV": null, "upper_mark_eV": -1.2}, "Eu 4f": {"electrons_per_atom": 7.0, "centre_eV": -0.09, "lower_mark_eV": -0.2, "upper_mark_eV": 0.0}, "Bi 6s": {"electrons_per_atom": 1.6, "centre_eV": -10.19, "lower_mark_eV": -10.7, "upper_mark_eV": -9.9}, "Bi 6p": {"electrons_per_atom": 4.1, "centre_eV": -1.61, "lower_mark_eV": -2.4, "upper_mark_eV": -1.2}}, "shares_within_0.3_eV_of_the_valence_band_top_percent": {"Eu 4f": 98, "Bi 6p": 1, "Eu 5d": 1, "the rest": 1}, "shares_within_0.3_eV_of_the_conduction_band_bottom_percent": {"Eu 5d": 77, "Eu 4f": 2, "Bi 6s": 2, "Bi 6p": 1, "the rest": 18}, "shares_of_the_highest_filled_state_percent": {"Eu 4f": 96, "Bi 6p": 3, "Eu 5d": 1}, "shares_of_the_lowest_empty_state_percent": {"Bi 6s": 23, "Eu 4f": 1, "the rest": 76}, "other_spins_edge_below_the_valence_band_top_eV": 0.96, "other_spins_edge_above_the_conduction_band_bottom_eV": 0.03, "top_and_bottom_have_opposite_spins": true}, "structure": {"origin_choice": 2, "cell": {"a": 5.618, "c": 8.958}, "sites": [["Cs", "2c", 0.25, 0.25, 0.3667], ["Eu", "2a", 0.75, 0.25, 0], ["Bi", "2c", 0.25, 0.25, 0.8015]], "relaxed_in": "r²SCAN+rVV10", "starting_structure": "a calculated one from the Alexandria database"}, "ground_state": {"method": "r²SCAN+rVV10", "program": "our DFT code", "energy_above_hull_meV_per_atom": 0, "magnetic_order": "ferromagnetic", "kind_of_order_is_decided_in_this_method": false}, "notes_on_the_results": {"notes": ["Part of Eu 5d lies far down, among the s bands, which pull its lower mark down to −10.2 eV, and can pull its centre too, which comes out at −2.56 eV, so neither is given as a value.", "The highest energy at which Cs 5p holds most of the states is −10.08 eV, with no empty range between that and the next filled states.", "The remaining notes are on the crystal's structure and ground state.", "The magnetic order is undecided, since the lowest states are too close to rank with confidence."]}, "run_times": {"this_property": ["Our DFT code, r²SCAN+rVV10 single point with density of states (6 atoms, 100 k-points, 700-point k-mesh for the density of states, spin-polarised): 53 s on 16 vCPUs (Intel Xeon)."]}}